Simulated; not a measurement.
{"film": "amorphous In–Ga–Zn oxide (In:Ga:Zn = 1:4:1)", "defect": "a doubly ionised oxygen vacancy", "series": "Oxygen vacancies in whole cells of amorphous In–Ga–Zn oxides, from film to film", "method": "Plane-wave PAW DFT in our DFT code, at the one k-point (¼, ¼, ¼) and at the film's own fixed lattice. r²SCAN found the structures, with the middle of a smooth cutoff at 330 eV in the searches and then at 540 eV. HSE06, DD-PBE0 and HISS are single points at those structures, at 510 eV. DD-PBE0 has 1/ε∞ = 0.294 of exact exchange, by the film's calculated ε∞, and HISS is a double range-separated hybrid. An even number of electrons was relaxed without spin, and then tested for a lower magnetic state in r²SCAN, but not in the hybrids. \"HSE06, relaxed\" has each structure converged again in HSE06. The search alone was at the k-point (½, ½, ½). A site is named by the metals about its O in the perfect film. A vacancy's site is the O's place that is left over when all O are matched to those by the least movement. The vacancy was relaxed at every O, and again with each near O halfway into it. Further starts came from a learned potential, which relaxed nine hard shakes at every O, and annealed the 16 lowest sites for 16 ps at up to 900 K. The neutral vacancy was relaxed at every O and about the lowest ionised forms, with metals drawn together, but had no anneal of its own, which may raise the level. A neutral form counts only if it keeps its electrons, though one that gives them to the conduction band may lie lower. A minimum or a hop wasn't kept if its atoms that move over 0.5 Å (16 or more, for a neutral form) form a chain across the cell, and so join their own images. A glass can relax for good when it's disturbed. So at low or limiting minima the defect was undone and the film relaxed, and any gain of over 0.05 eV was added back there, and at each minimum that is nearer to that film than to the first. That test can miss a gain, so a low site may still owe some of its depth to one. It can also find a gain that a form hadn't taken, which puts that form too high. A vacancy's O was put back in its own place and in other holes, 24 of them for the lowest sites. A minimum's chain across the cell was counted from the first film. But once the search had ended, up to two refused minima of charge +2 were tested further, if they lay over 0.05 eV under the lowest and had no chain as counted from a film that had relaxed for good. Each was kept if it stayed that low after more tests for a gain, and also after allowing for its change against plain vacancies in a cell four times as large. A gain that those tests found was also added back at any kept minimum that is nearer to its film than to every earlier one. The table's energies are r²SCAN single points at 540 eV on the search's structures. An O's lowest minimum may also be one that the search for hops came upon, and the low sites were searched hardest. The cell's lowest were relaxed again at 540 eV. A linear fit of ours, of the hybrids' energies to interatomic distances, then picked any further minima of charge +2 that a hybrid might put under the lowest, and up to three of those were converged too. One was passed over if it lay in another relaxed film, or if its own or a neighbour's undoing showed a gain in r²SCAN, or by that fit one of over half its depth in a hybrid. No value is the fit's. A formation energy has the Fermi level at the same method's conduction edge, with the atoms at rest, counts O from ½O₂ and H from ½H₂, and has Kumagai and Oba's correction for a charge's images, as the mean over the cell's converged structures at that charge. The level is the Fermi level at which the lowest forms that were found at the two charges tie, wherever they lie in the cell. It's counted from that edge, so one in the gap is negative. Lengths, charges and harmonic wavenumbers are r²SCAN's. In, Ga and Zn count as bonded to O within 2.65, 2.35 and 2.5 Å, and to H within 2.45, 2.2 and 2.25. A bond to O is broken or made if it passes that by 0.15 Å on both sides.", "film's_making": "The film is modelled by 8 cubic, periodic and stoichiometric cells of 174 atoms, with no surface and no hydrogen of their own. A learned potential cooled each from a melt, at 10 K/ps from 1,900 to 700 K, at no pressure. r²SCAN relaxed the cells to zero pressure, though a cube keeps a shear stress of about 1 GPa, and aged them: it put a vacancy (neutral, and +2) or a proton at each O, or a hydride beside each metal atom, relaxed, undid that and relaxed again, and kept any form that was over 0.04 eV lower with no O–O or metal–metal bond. A wider search can still find lower ones. A sputtered or ALD film isn't made so, and its structure may differ.", "known_errors": "In six cells of different compositions, r²SCAN's search for the ionised vacancy went on with more starts at every O, about 65% more hops and a longer anneal at 1,000 K, which lowered the lowest site in two, by 0.05 and 0.15 eV (2 and 10% of the long-range barrier). None of those cells was of lowered density. A minimum that is nearer to several relaxed films than to the first takes the greatest of their gains, which may be too much. At the search's own sites every method takes r²SCAN's gain, which the lowest has in about a third of the cells. Some of a site's depth in a hybrid may be a gain of the film's that r²SCAN lacks. The remaining tests were of defects at single sites in such films. Forms in five compositions were relaxed again in cells eight times as large, in r²SCAN at the lower cutoff and with no new search. Some bare vacancies then gave their electrons to the band, and fell by 0.4 to 1.5 eV (30% of r²SCAN's gap or more), so the small cell can hold forms that a film wouldn't. They were all three neutral ones whose filled level lay within 0.3 eV of the conduction edge, three of 13 from there to 0.7, and seven of nine at +1 within 0.6, but none of 13 deeper forms. With electrons kept at the defect, 39 levels moved by 0.05 eV (root mean square; 4% of that gap), and 81 formation energies by 0.06, but 20 others, in which more than five atoms move over 0.5 Å, by 0.18 (15%). At the same structures, 16 r²SCAN levels differed in VASP by 0.04 eV, and 40 formation energies by 0.07 (root mean squares; 3 and 5% of the gap). From each method's conduction edge, 29 levels lay on average 0.57 eV higher in r²SCAN than in the RPA with G₀W₀'s edge, and 0.40 higher in HSE06 (19 and 14% of G₀W₀'s gap). DD-PBE0's and HISS's differed from the RPA's by 2 and 5% of it (root mean squares), though their gaps are 17% wider.", "lab_check": "We found no measured thermodynamic level or formation energy of this defect in an amorphous film, so those and their trends with composition are unchecked. In crystalline ZnO, each method makes the vacancy deep, with no stable +1 charge, as is observed. Its filled level's depth there was 32% (1.0 eV) less than its absorption peak's energy in HSE06, which misses our bar of 0.8 eV, and 9 to 11% less in DD-PBE0 and HISS. With no bar set, 53 neutral vacancies' filled levels in amorphous InGaZnO₄ were compared with the mean optical depths of states in two sorts of transistor, which were put down to vacancies only by comparison with DFT. On average HSE06's were 17 and 31% too shallow, DD-PBE0's 36 and 13% too deep, and HISS's within 15%. HSE06's gap of amorphous InGaZnO₄ is 21% under measured ones, and DD-PBE0's and HISS's are 8 to 9% over.", "cell": {"name": "cell 1", "atoms": "In12 Ga48 Zn12 O102", "side_Å": 12.91, "film's_density_g/cm³": 5.53, "defects_per_cm³": "5e+20"}, "table_in_r²SCAN": {"columns": "the O that was taken out and its metals; after a plain relaxation, the O whose place is vacant, the furthest move of an atom in Å and the energy; and the energy of the lowest minimum that was found with the first O's place vacant. Energies are in eV, over the table's lowest.", "rows": ["72 Ga3Zn 72 1.0 2.28 2.28", "73 Ga2Zn 73 0.9 3.94 2.66", "74 InGa2 74 1.0 2.70 1.98", "75 In2Ga 75 0.8 2.41 2.41", "76 InGa3 76 0.9 3.94 3.92", "77 Ga2Zn 154 2.4 0.00 none", "78 InGa2 78 1.1 2.31 2.31", "79 InGa2 79 1.0 3.23 3.23", "80 Ga2Zn 80 1.2 2.36 2.25", "81 Ga2Zn 81 1.2 3.11 3.11", "82 Ga2Zn 82 0.8 3.90 3.90", "83 InGa2 83 1.2 3.11 3.11", "84 InGa2 84 1.0 3.79 3.79", "85 Ga3Zn 85 0.8 2.77 2.24", "86 InGaZn2 86 1.6 2.41 2.41", "87 InGa2 87 0.9 2.74 2.73", "88 InGa3 123 1.7 1.48 2.01", "89 InGaZn 89 0.9 2.07 1.99", "90 InGaZn 90 1.2 2.56 2.48", "91 GaZn3 91 0.8 3.00 2.56", "92 Ga2Zn 92 1.1 3.58 3.58", "93 Ga2Zn 93 1.1 1.72 1.72", "94 In2Ga2 154 1.7 0.00 none", "95 Ga3 95 0.5 3.14 3.13", "96 InGa2 154 2.4 0.00 1.77", "97 InGaZn 97 1.3 2.62 2.62", "98 InGa2 98 1.2 1.44 1.42", "99 Ga3 99 1.0 1.93 1.71", "100 Ga3 100 1.3 3.81 3.81", "101 InGaZn 101 1.0 2.37 2.31", "102 Ga2Zn 102 1.1 3.40 3.40", "103 Ga3 103 1.1 2.96 2.96", "104 Ga2Zn 104 1.2 2.41 2.41", "105 Ga3 105 0.9 1.89 1.84", "106 Ga3 106 0.8 3.35 3.35", "107 InGa2 107 0.9 4.24 4.24", "108 InGa2 108 0.9 2.53 2.53", "109 Ga2Zn 109 0.6 2.59 2.59", "110 InGa2 110 1.1 2.00 2.00", "111 InGa2 111 1.3 1.54 1.17", "113 InGa2 160 1.5 1.07 1.23", "114 In2GaZn 114 1.1 1.80 1.73", "115 In2Ga2 115 0.6 2.31 2.31", "116 Ga3 162 1.9 2.62 3.49", "117 In2Zn 117 0.7 3.02 2.94", "118 Ga2Zn 118 1.8 2.10 2.10", "119 Ga2Zn 119 0.9 2.42 1.85", "120 Ga4 120 1.8 1.71 1.61", "121 InGa2Zn 121 0.8 2.10 1.22", "122 InGa2Zn 122 0.7 4.13 4.13", "123 InGa2 123 0.9 1.52 1.35", "124 InGa2 124 0.9 1.81 1.58", "125 Ga2Zn 125 1.2 2.10 1.41", "126 Ga2Zn 126 1.0 2.57 2.32", "127 InGa2 127 0.8 2.67 2.39", "128 Ga3Zn 154 2.2 0.03 none", "129 InGa2Zn 129 0.8 3.69 2.80", "130 In2Ga 130 1.0 2.53 1.26", "131 InGaZn 131 0.7 3.04 2.93", "132 InGa3 132 1.0 2.45 2.45", "133 Ga2Zn 133 1.3 4.26 4.26", "134 InGa2 134 0.8 2.91 2.82", "136 Ga2Zn 136 1.4 1.88 1.84", "137 Ga3 137 1.2 2.65 2.65", "138 InGa2 138 1.4 1.67 1.58", "140 InGa2 93 1.8 1.72 1.83", "141 Ga3 141 1.2 3.25 2.40", "142 InGaZn2 142 1.6 1.91 1.91", "144 Ga3 144 0.7 1.90 1.90", "145 InGa2 145 1.4 1.15 1.15", "146 Ga2Zn 146 0.8 2.91 2.89", "147 InGa2 147 1.2 1.58 1.56", "148 InGa2 148 1.2 2.37 2.24", "149 InGa2 149 1.0 1.52 1.24", "150 Ga3 150 2.4 2.86 2.73", "151 Ga3 151 1.4 3.87 3.87", "152 InGa2Zn 152 1.3 1.97 1.97", "153 Ga3 153 0.8 3.08 2.97", "154 Ga3 154 1.0 0.00 0.00", "155 InGaZn 155 0.8 2.53 2.53", "156 GaZn2 156 0.9 3.20 1.66", "157 In2Ga2 157 1.1 1.38 1.17", "158 InGa2 158 1.1 2.48 2.48", "159 InGa2 159 1.0 2.13 2.13", "160 Ga3 160 1.0 1.38 0.75", "161 Ga2Zn 161 0.8 2.87 2.87", "162 Ga3Zn 162 1.4 1.78 1.72", "163 Ga3 163 1.3 1.64 1.07", "164 InGa2 164 1.2 3.44 2.38", "165 Ga3Zn 162 2.7 2.08 none", "166 In2Ga 166 1.4 1.81 1.81", "167 Ga3 167 1.0 2.85 2.85", "168 Ga2Zn 168 0.5 2.14 2.14", "169 Ga3 169 0.8 2.63 2.04", "170 Ga2Zn2 170 1.0 1.85 1.05", "171 In2GaZn 171 0.9 2.17 1.48", "172 InGa2 172 1.0 2.85 2.04", "173 Ga3 173 0.4 1.65 0.88"], "after_a_plain_relaxation": {"mean_eV": 2.37, "standard_deviation_eV": 0.93, "mean_by_metals_eV": {"In2Ga2": "1.23 at 3 sites", "InGaZn2": "1.44 at 3 sites", "Ga3Zn": "1.79 at 5 sites", "InGa2": "2.27 at 28 sites", "In2Ga": "2.38 at 4 sites", "Ga3": "2.50 at 19 sites", "InGaZn": "2.56 at 7 sites", "InGa3": "2.62 at 3 sites", "Ga2Zn": "2.65 at 19 sites", "InGa2Zn": "2.97 at 4 sites"}}}, "cell's_gap_eV": {"r²SCAN": 2.08, "HSE06": 3.2, "DD-PBE0": 4.34, "HISS": 4.18, "HSE06, relaxed": 3.25}, "lowest_at_charge_+2": [{"site": "O 154 (Ga3)", "its_metals_in_the_perfect_film_(and_how_many_O_each_has)": "Ga at 1.88 Å (5 O), Ga at 1.91 Å (5 O), Ga at 1.99 Å (6 O)", "film's_change": {"furthest_move": "Zn by 0.98 Å", "move_over_0.5_Å": "1 Zn and 2 O", "bonds_broken": "2 In–O and 1 Zn–O", "bonds_made": "1 Zn–O"}, "formation_energy_eV": {"r²SCAN": 1.94, "HSE06": 2.09, "DD-PBE0": 3.07, "HISS": 2.97, "HSE06, relaxed": 2.17}}, {"site": "O 154 (Ga3)", "its_metals_in_the_perfect_film_(and_how_many_O_each_has)": "Ga at 1.88 Å (5 O), Ga at 1.91 Å (5 O), Ga at 1.99 Å (6 O)", "film's_change": {"furthest_move": "Zn by 1.04 Å", "move_over_0.5_Å": "2 Zn and 2 O", "bonds_broken": "2 In–O and 2 Zn–O", "bonds_made": "2 Zn–O"}, "atoms_within_3.5_Å_xyz": "O 0.56 -0.49 1.47; Ga -0.59 -0.98 -1.86; O 1.28 -0.93 -1.50; Ga 1.72 -1.30 0.31; Ga -0.49 0.97 1.91; O -1.38 -1.94 -0.52; O -1.91 1.51 0.85; O 0.44 2.36 1.03; O -1.57 0.55 -2.33; Ga -2.62 -1.30 0.68; Ga -1.04 2.92 -0.11; O -1.91 -0.87 2.35; Ga 2.16 2.44 0.46; Ga 2.26 0.48 -2.41; O 2.82 1.49 -0.99; O 1.39 -3.05 0.71; In 0.15 -2.10 2.74; O -0.02 3.05 -1.65", "formation_energy_eV": {"r²SCAN": 1.97, "HSE06": 2.13, "DD-PBE0": 3.12, "HISS": 3.04, "HSE06, relaxed": 2.2}}, {"site": "O 154 (Ga3)", "its_metals_in_the_perfect_film_(and_how_many_O_each_has)": "Ga at 1.88 Å (5 O), Ga at 1.91 Å (5 O), Ga at 1.99 Å (6 O)", "film's_change": {"furthest_move": "Zn by 0.99 Å", "move_over_0.5_Å": "1 Zn and 4 O", "bonds_broken": "3 In–O and 1 Zn–O", "bonds_made": "2 Zn–O"}, "atoms_within_3.5_Å_xyz": "O 0.56 -0.56 1.57; O 1.18 -0.69 -1.44; Ga 1.68 -1.23 0.31; Ga -0.65 -0.84 -1.83; Ga -0.46 0.96 1.91; O -1.38 -1.91 -0.53; O -1.88 1.50 0.85; O 0.46 2.33 1.00; O -1.64 0.63 -2.35; Ga -2.66 -1.38 0.68; Ga -1.02 2.90 -0.13; O -1.96 -0.88 2.38; Ga 2.19 0.63 -2.35; O 1.45 -3.00 -0.01; Ga 2.20 2.52 0.51; O 2.86 1.63 -0.97; O 0.00 3.04 -1.68", "formation_energy_eV": {"r²SCAN": 1.99, "HSE06": 2.1, "DD-PBE0": 3.07, "HISS": 2.95, "HSE06, relaxed": 2.18}}], "lowest_at_charge_0,_from_222_starts": [{"site": "O 149 (InGa2)", "trapped_electrons": {"of_the_highest_filled_level": "Ga with 3 O has 22% (and gains 0.68 e), In with 3 O has 17% (and gains 0.56 e)", "closest_of_those_metals": "Ga–In at 2.60 Å, against 3.56 in the perfect film"}, "film's_change": {"furthest_move": "Ga by 1.56 Å", "move_over_0.5_Å": "2 Ga, 5 O, 1 In and 1 Zn", "bonds_broken": "2 In–O, 4 Ga–O and 1 Zn–O", "bonds_made": "5 Ga–O"}, "atoms_within_3.5_Å_xyz": "Ga -0.16 0.59 -1.20; In -0.58 -0.35 1.19; O 1.03 -0.37 -2.38; O 0.78 -1.89 1.82; O -1.99 0.96 -1.66; O -2.55 -1.01 0.92; O -0.70 1.10 2.66; O 0.43 2.24 -1.90; Ga 1.70 -2.52 0.34; O 2.67 1.42 -0.55; O 0.59 -2.93 -1.08; O 2.95 -1.29 -0.28; O 0.17 3.25 0.71; Ga 2.82 0.04 -1.78; Ga 1.65 2.94 -0.44", "formation_energy_eV": {"r²SCAN": 3.07}, "notes": ["Here or in a minimum beside it the film itself has relaxed for good, for which 0.25 eV, from the search, was added to every method's energy."]}, {"site": "O 131 (InGaZn)", "trapped_electrons": {"of_the_highest_filled_level": "In with 4 O has 21% (and gains 0.66 e), Ga with 3 O has 18% (and gains 0.51 e)", "closest_of_those_metals": "In–Ga at 2.64 Å, against 3.39 in the perfect film"}, "film's_change": {"furthest_move": "In by 0.43 Å", "bonds_broken": "1 Zn–O"}, "atoms_within_3.5_Å_xyz": "Ga 1.43 0.29 -0.45; In -1.11 0.78 -0.98; Zn 0.13 0.57 2.28; O 1.84 0.89 1.28; O -0.37 -2.47 0.48; O 1.93 -1.44 -0.96; In -0.02 -2.31 -1.57; O -0.73 -0.70 -2.63; O -1.39 -0.65 2.39; Ga -2.02 -1.74 1.06; O -2.87 -0.82 -0.32; O -0.93 2.18 1.91; O 2.34 1.44 -1.59; O -0.75 2.48 -2.28", "formation_energy_eV": {"r²SCAN": 3.18, "HSE06": 2.91, "DD-PBE0": 2.98, "HISS": 3.23, "HSE06, relaxed": 2.91}}], "level_(+2/0)_from_the_conduction_edge_eV": {"r²SCAN": 0.57, "HSE06": 0.34, "DD-PBE0": -0.13, "HISS": 0.03, "HSE06, relaxed": 0.31}, "methods_agree_on_its_sign": false, "notes": ["The defect was undone at 61 minima of charge +2, and gains of up to 0.53 eV were added back at 55 of all 510."], "run_times": ["rough r²SCAN relaxations of a search, in our DFT code, 126 runs (173 to 174 atoms): 8 to 65 s each on one H200.", "rough r²SCAN relaxations of a search, in our DFT code, 5 runs (173 atoms): 26 to 36 s each on one H100.", "relaxations with a learned potential, and not DFT, 2 runs (173 atoms): 89 to 101 s each on one shared H100.", "anneals by molecular dynamics, and relaxations with a learned potential, and not DFT, 2 runs (173 atoms): 314 to 346 s each on one shared H100.", "r²SCAN single points at the search's sites, with the search for lower states, in our DFT code, 7 runs (173 atoms): 37 to 86 s each on one H200.", "r²SCAN relaxation and single point, in our DFT code, 9 runs (173 atoms): 11 to 13 s each on one H200.", "single points in HSE06, DD-PBE0, HISS, with the search for lower states, in our DFT code, 16 runs (173 to 174 atoms): 36 to 67 s each on one H200.", "HSE06 relaxation and single point, in our DFT code, 10 runs (173 to 174 atoms): 19 to 30 s each on one H200.", "r²SCAN relaxation and single point, in our DFT code (174 atoms): 13 s on one H100.", "single points in r²SCAN, HSE06, DD-PBE0, HISS, with the search for lower states, in our DFT code (174 atoms): 117 s on one H200.", "single points in HSE06, with the search for lower states, in our DFT code (174 atoms): 35 s on one H200.", "the whole cell's rough r²SCAN force constants, by finite differences, in our DFT code, 13 runs (173 atoms): 115 to 127 s each on one H200.", "r²SCAN saddle search and single point, in our DFT code, 5 runs (173 atoms): 12 to 17 s each on one H200.", "HSE06 saddle search and single point, in our DFT code, 6 runs (173 atoms): 23 to 27 s each on one H200.", "r²SCAN saddle search and single point, in our DFT code (173 atoms): 13 s on one H100.", "the molecule O₂ in each method, in our DFT code (2 atoms): 68 s on one H200."]}